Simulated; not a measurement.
{"formula": "As3P", "space_group": "Cmcm", "property": "Bader charges", "method": {"name": "r²SCAN, with Bader's analysis of the density", "program": "our DFT code", "known_error": "In our tests on over 100 crystals, our DFT code's and VASP's mean charges of an element differed by 0.01 e in the median, and by about 0.3 e at most, in perchlorates, where our DFT code's match a calculation with all the electrons."}, "notes": ["A Bader charge is not an oxidation state: in a salt it's usually smaller, and in an alloy it also counts how the atoms share the space.", "Our own script averages the atoms' charges, and gives any maximum of the density on a bond between two like atoms of a non-metal or metalloid to those atoms.", "Electrons between the atoms, as in an electride, count as an atom's unless the density has a maximum there."], "values": {"mean_charges_e": {"As": 0.07, "P": -0.21}, "mean_basin_volumes_Å3": {"As": 21.0, "P": 20.6}}, "structure": {"cell": {"a": 7.184, "b": 8.588, "c": 5.42}, "sites": [["As", "4c", 0, 0.2275, 0.25], ["As", "8g", 0.2455, 0.5334, 0.25], ["P", "4c", 0, 0.7144, 0.25]], "relaxed_in": "r²SCAN", "starting_structure": "a calculated one from the Alexandria database"}, "ground_state": {"method": "r²SCAN", "program": "our DFT code", "energy_above_hull_meV_per_atom": 77, "magnetic_order": "none"}, "run_times": {"this_property": ["Our DFT code, r²SCAN single point with Bader charges (8 atoms, 576 k-points): 16 s on 4 vCPUs (AMD EPYC)."]}}